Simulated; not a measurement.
{"formula": "RbY(TeO3)2", "space_group": "Pnma", "property": "relaxed structure and ground state", "method": {"name": "optB86b-vdW", "program": "VASP 6.6.1", "in_general": "The crystal is relaxed with density functional theory in VASP, a plane-wave PAW code, using optB86b-vdW, a nonlocal van der Waals functional, with spin. DFT starts from a learned potential's guess (PET-MAD or PET-OMat) where that lies near the starting structure, and from the starting structure too where the guess goes far. A few collinear magnetic orders are tried wherever a moment survives, and the relaxation keeps the starting symmetry unless such an order lowers it. All this is at 0 K, for perfectly ordered crystals, without zero-point energy, spin–orbit coupling or a Hubbard U. VASP gives the energies, forces and stresses, and our own optimiser moves the atoms and the cell, with the stress corrected for the finite cutoff."}, "structure": {"cell": {"a": 13.594, "b": 6.113, "c": 8.443}, "sites": [["Rb", "4c", 0.141, 0.25, 0.0145], ["Y", "4c", 0.4127, 0.25, 0.7778], ["Te", "4c", 0.191, 0.25, 0.5009], ["Te", "4c", 0.4166, 0.25, 0.2193], ["O", "4c", 0.3286, 0.25, 0.5445], ["O", "4c", 0.4816, 0.25, 0.0204], ["O", "8d", 0.0153, 0.512, 0.8091], ["O", "8d", 0.1951, 0.0133, 0.3574]], "relaxed_in": "optB86b-vdW", "starting_structure": "a measured one from the Crystallography Open Database", "before_relaxation": {"space_group": "Pnma", "cell": {"a": 13.728, "b": 6.041, "c": 8.632}, "sites": [["Rb", "4c", 0.1349, 0.25, 0.0065], ["Y", "4c", 0.4079, 0.25, 0.7876], ["Te", "4c", 0.1952, 0.25, 0.5048], ["Te", "4c", 0.4224, 0.25, 0.2177], ["O", "4c", 0.3275, 0.25, 0.5574], ["O", "4c", 0.4779, 0.25, 0.0215], ["O", "8d", 0.0092, 0.5141, 0.8013], ["O", "8d", 0.1981, 0.0138, 0.3682]]}}, "values": {"volume_Å3_per_atom": 17.54, "density_g_per_cm3": 4.98, "formation_energy_eV_per_atom": -2.017, "band_gap_eV": 2.9, "least_direct_gap_eV": 2.9, "magnetic_order": "none"}, "measured": ["Measured at 298 K: a = 13.728 Å, b = 6.041 Å and c = 8.632 Å (Kim et al., Inorganic Chemistry, 2014; COD 4341955). The relaxed volume is 2.0% smaller. In the measured cell, the relaxed fractional coordinates put every atom within 0.12 Å of its measured place."], "notes_on_the_results": {"notes": ["Relaxed RbY(TeO₃)₂: space group Pnma, 40 atoms in the primitive cell, 17.54 Å³ per atom, 4.98 g/cm³", "Neighbours: Rb has 10 O at 2.91 to 3.32 Å. Y has 6 O (3 at 2.25 and 3 at 2.28 Å) [YO₆ octahedron, angles 86 to 92°]. Te1 and Te2 have 3 O at 1.88 to 1.91 Å [TeO₃ trigonal pyramid]. O1, O3 and O4 have 1 Te at 1.88 to 1.91 Å, 1 Y at 2.25 to 2.28 Å and 2 Rb at 2.91 to 3.32 Å. O2 has 1 Te at 1.90 Å and 1 Y at 2.25 Å. The shortest Rb–Y distance is 3.85 Å.", "Formation energy: −2.017 eV per atom, from bcc Rb (space group Im-3m), hcp Y (space group P6_3/mmc), trigonal Te (space group P3_121) and O₂ molecules.", "Magnetism: no moments survive from a start with parallel spins.", "Band gap (optB86b-vdW): 2.90 eV, direct, at Γ."]}, "run_times": {"this_calculation": ["The learned potential PET-MAD, first guess at the structure, which DFT may not use (40 atoms): 11 s on 4 vCPUs (Intel Xeon).", "VASP, optB86b-vdW single point, 2 runs (40 atoms): 3.6 min (8 k-points, spin-polarised, light settings) and 6.5 min (36 k-points) on 32 vCPUs (AMD EPYC).", "The learned potential PET-OMat, finite-difference Hessian to precondition DFT's relaxation (40 atoms): 10 s on 4 vCPUs (Intel Xeon).", "VASP, optB86b-vdW relaxation (40 atoms, 8 k-points, 11 steps): 29 min on 32 vCPUs (AMD EPYC).", "VASP, optB86b-vdW single point with band energies (40 atoms, 18 k-points, bands at 87 k-points): 27 min on 32 vCPUs (AMD EPYC).", "Together these used 35 vCPU-hours."]}}